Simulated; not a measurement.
{"formula": "AgGaO2", "space_group": "R-3m", "property": "point defect", "of": {"defect": "interstitial Ga"}, "method": {"name": "r²SCAN supercell at one k-point, searched from several starting structures in PBEsol, relaxed in VASP, given its energies by single points in our DFT code, corrected for its size, and set against HSE06's band edges, with VASP's changes of energy in a larger supercell of 140 atoms", "program": "VASP 6.6.1 for the supercells' structures, with our DFT code for their energies, our DFT code for the band edges and the permittivity, and pydefect 0.10.1 for the correction", "known_error": "This sort of defect wasn't checked systematically, but donors' levels deeper than 0.1 eV were 0.4 eV from measured ones on average, and anion vacancies' 0.6 eV; formation energies were 0.5 eV off for Schottky and Frenkel pairs, nearly all in halides, and a like calculation of neutral oxygen vacancies was 0.8 eV off; those tests had no larger supercell. All those tests but the oxygen vacancies' had VASP's energies for the supercells, and not our DFT code's. The cells weren't relaxed again in our DFT code, which would usually change the energies only slightly. A capture's relaxation and emission peak are more sensitive to that."}, "notes": ["Charges from +3 to +1 were calculated, in a supercell of 72 atoms whose images lie 9.7 Å apart. There, at one mean-value k-point, away from Γ, VASP relaxed nine defect structures with PBEsol, and then, with r²SCAN, the best at each charge that the defect held. A relaxation stops, often at its first step in the second functional, once it is predicted to gain under 4 meV more in the first or 8 meV in the second, and that gain is counted. One that runs out of steps may have up to 50 meV left. The size correction (after Kumagai and Oba) uses a static permittivity of 8.3 to 11.8 by axis.", "The remaining notes are on the crystal's structure and ground state.", "r²SCAN puts Cu's and Ag's filled d levels too high, so such a compound's gap is typically 0.8 to 1.5 eV too narrow, and can close."], "caution": "Some of these results are doubtful; see the notes after them.", "structure": {"cell": {"a": 2.984, "c": 18.626}, "sites": [["Ag", "3a", 0, 0, 0], ["Ga", "3b", 0, 0, 0.5], ["O", "6c", 0, 0, 0.1128]], "relaxed_in": "r²SCAN", "starting_structure": "a calculated one from the Open Quantum Materials Database"}, "values": {"host_band_gap_eV": 2.02, "stable_charges": [3, 2, 1, 0], "further_charges_may_be_stable": true, "transition_levels": [{"charges": "+3/+2", "above_valence_band_eV": 0.36, "below_conduction_band_eV": 1.66}, {"charges": "+2/+1", "above_valence_band_eV": 0.89, "below_conduction_band_eV": 1.13}, {"charges": "+1/0", "above_valence_band_eV": 1.98, "below_conduction_band_eV": 0.04, "kind": "shallow donor"}], "formation_energy_with_fermi_level_at_valence_band_top_eV": {"+3": 2.8, "+2": 3.16, "+1": 4.05, "0": 6.02}, "formation_energy_with_fermi_level_in_mid_gap_eV": 5.06, "growth_for_these_energies": {"chemical_potentials_from_elements_at_0_K_eV": {"Ga": -3.8}, "in_equilibrium_with": ["elemental Ag", "solid Ga₂O₃ from the Materials Project"]}, "unpaired_electrons": {"+3": 0, "+2": 1, "+1": 0}, "capture_of_a_carrier": {"charge_before": 2, "captures": "electron", "zero_phonon_line_eV": 1.13, "relaxation_energy_eV": 0.32, "mean_phonon_energy_meV": 54, "huang_rhys_factor": null, "classical_barrier_to_nonradiative_capture_eV": null, "emission_peak_if_radiative_eV": 0.81, "emission_width_at_300_K_eV": 0.35}}, "ground_state": {"method": "r²SCAN", "program": "our DFT code", "energy_above_hull_meV_per_atom": 0, "magnetic_order": "none"}, "notes_on_the_results": {"notes": ["Aligned by the mean electrostatic potential, HSE06's valence-band top lies 0.67 eV below r²SCAN's, and its conduction-band bottom 0.26 eV above r²SCAN's, whose gap is 1.09 eV with the supercell's settings. Unless it is said below, a deep level stays put while those edges move, so its depth changes by that edge's shift.", "The formation energies and levels are from single points in our DFT code with r²SCAN, at the same k-point, on the structures that VASP relaxed: the perfect cell's and the defect's at charges of +3, +2 and +1. The elements' energies are our DFT code's too, as the chemical potentials are. The structures, the spins, the orbitals that decide which states count, the band masses, the changes in the larger supercell and the relaxation that follows a capture are VASP's. So are r²SCAN's own gap and band edges above.", "With r²SCAN, VASP also relaxed the states that are stable or nearly so in a larger supercell, of 140 atoms whose images lie 12.9 Å apart, and corrected them likewise. That changed their energies by −0.09 eV at +3, −0.12 eV at +2 and −0.17 eV at +1. The results include those changes, while the structures, the relaxation that follows a capture and any other state's energy are the first cell's. Counting from the valence-band top, the first cell alone gave (+3/+2) at 0.39 eV; (+2/+1) at 0.93 eV; (+1/0) shallow, about 0.044 eV from the conduction-band bottom by a hydrogen-like model. A still larger cell might move the formation energy by up to as much again, either way.", "The level (+1/0) is shallow: no supercell had that charge, and a hydrogen-like model with a calculated band mass of 0.36 free-electron masses binds it by roughly 0.044 eV.", "At a charge of +3, it has 3 O at 1.89 Å. At a charge of +2, with one unpaired electron and 50% of the atoms' spin on one Ga and three Ag, it has 3 O at 1.96 Å. At a charge of +1, it has 3 O at 2.02 Å.", "By these energies the crystal can't form from O₂ at 1000 K and 1 bar (−1.10 eV for O), so the growth that needs the least of that gas is taken, whether or not it is the best. From its element at 0 K, whatever else that would form, it costs 3.80 eV less.", "At a charge of +2 the defect can capture an electron from the conduction-band bottom, which frees 1.13 eV. The atoms then move, by 1.4 amu^½ Å in mass-weighted distance, and give 0.32 eV to phonons, so the emission peaks at 0.81 eV. Of that relaxation, 0.16 eV is the correction for the cell's size, mostly for the ions' polarisation beyond it. The motion and its forces are only those within the cell. By the forces that set off that motion, the phonons' mean energy is 54 meV. That makes the band 0.31 eV wide at half its height in the cold, and 0.35 eV at 300 K. The classical barrier to capture and the Huang–Rhys factor are too sensitive to the small forces that were left on the initial structure to be given. Any error in HSE06's gap passes into these energies. Stiff modes rule the phonons' mean energy, so a Huang–Rhys factor made from it would be a lower bound. In our tests in GaN, this method's emission peaks were 0.15 to 0.9 eV too low.", "No run was made at a charge of 0, so a deeper state there isn't ruled out. No run was made at a negative charge, since the search stops where PBEsol shows no level of the defect's own for more electrons, so such a state isn't ruled out. No search was made for a distortion that traps its electron on the host's atoms, and one so light is taken to stay free.", "The size correction reaches 2.2 eV in the first supercell, so the energy at a charge of +3 is less sure. The level (+3/+2) lies inside r²SCAN's own valence band, and would leave the gap if it moved with that edge to HSE06's. Each charge's spin was chosen at a k-point that splits degenerate levels, and in PBEsol unless another came close there, so a higher one may be the true one. Only its likeliest places were calculated, so a lower one may have been missed. Only the nearest neighbours are listed, so longer bonds may be left out."]}, "run_times": {"this_property": ["Our DFT code, r²SCAN single point, 5 runs: from 5 s (4 atoms, 256 k-points) to 79 s (73 atoms, 1 k-point, spin-polarised, charged cell) on 4 vCPUs, summing to 3.4 min.", "Our DFT code, HSE06 single point with band energies (4 atoms, 432 k-points, bands at 1 k-point): 19 s on 16 vCPUs (AMD EPYC).", "Our DFT code, r²SCAN single point with band energies (4 atoms, 400 k-points, bands at 4 k-points): 6 s on 4 vCPUs (AMD EPYC).", "Our DFT code, r²SCAN DFPT Γ-point phonons, permittivity and Born charges with their ground state (4 atoms, 432 k-points, further k-points of its own for the field's response): 28 s on 4 vCPUs (AMD EPYC).", "pydefect, finite-size charge corrections, 17 runs: 2 to 3 s each on 4 vCPUs (Intel Xeon), summing to 38 s.", "Its runs, timed or not, include those on the perfect crystal, and any on an element, but not those behind its hull of competing phases."]}}